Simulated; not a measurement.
{"material": "amorphous AlLaO₃ on GaN", "family": "amorphous insulators on GaN and silicon carbide", "design": {"channel": "GaN", "host": "Al", "guest": "La", "share": 0.5, "nitrogen": 0}, "what": "one periodic stack of amorphous AlLaO₃ and GaN(0001), with two interfaces", "formula": "Al22Ga120La22H18N120O75", "method": "Quenched from the melt with the learned potential PET-MAD, and partly relaxed in r²SCAN with the channel's inner planes held. The barriers use this stack's line-up, HSE06 edges for the channel, and dielectric-dependent PBE0 edges for the vibrating glass. The channel is two mirrored halves, whose backs are capped with hydrogen and face each other across a gap.", "check_against_measurements": {"summary": "Barriers for holes were compared with 18 photoemission values from three groups, mostly of simple oxides on GaN. A change of insulator within one group's values was 0.63 eV off, against 1.03 eV for predicting no change, but among the metal oxides alone it was hardly better than predicting no change. Barriers for electrons failed the same check (1.6 eV off, no better than no change), and oxynitrides, the interface's own dipole and the other properties are unchecked.", "properties": {"barrier for holes": {"bar": "missed, with an error in a change of 0.63 eV, where 0.5 was allowed and predicting no change gives 1.03", "least_change_taken_as_resolved": "0.65 eV"}}, "failed": {"barrier for electrons": "an error in a change of 1.63 eV, against a bar of 0.50 and 1.60 for predicting no change"}}, "known_limit": "Against 12 measured cases on GaN and SiC, ten of this method's conduction edges were within about 0.8 eV, as often high as low. MgO's was about 3 eV too low, and that of an oxide of Al and Ti 1.5 eV too high. So a change in the barrier for electrons between insulators was no better than predicting none.", "caveats": ["By our own rule, a cell is partly crystallised if its cations' strongest Bragg peak is over half a perfect crystal's. Glassy ones have 0.15 to 0.4 of it, and some lie between.", "The hybrid's gaps of these glasses can miss those of real films by about 2 eV either way. Silica's is 9.9 eV against a measured 8.9 (Afanas'ev and Stesmans, 2000), and MgO's barriers on GaN are 2.3 eV for holes and 0.1 for electrons, against a measured 1.2 and 2.8 (Supardan and colleagues, 2019)."], "against_photoemission": "This very pair wasn't compared. In the check's Al₂O₃ on GaN, the insulator's conduction edge over the channel's valence edge is 0.13 eV above the median of 3 series of measurements (whose values span 0.8 eV), and the barrier for holes is within 0.1 eV of the median of 2 series of measurements (whose values span 0.8 eV). In the check's Al₀.₆₄Ti₀.₃₆O₁.₆₈ on GaN, the insulator's conduction edge over the channel's valence edge is 1.55 eV above one group's measured value, and the barrier for holes is 0.66 eV above one group's measured value. In the check's La₂O₃ on GaN, the barrier for holes is 0.97 eV below one group's measured value. This design may miss by another amount.", "quench_ps": 13.8, "partly_crystallised": false, "strongest_bragg_peak_of_the_cations": 0.176, "barriers_ev": {"electrons": 2.38, "holes": 0.612}, "r2scan_gap_at_one_k_point_ev": 2.188, "largest_force_left_ev_angstrom": 0.1, "structure_from_learned_potential": {"lattice_angstrom": [[9.567, 5.524, 0.0], [-9.567, 5.524, 0.0], [0.0, 0.0, 46.435]], "sites_fractional": [["Ga", 0.0046, 0.4998, 0.6054], ["Ga", 0.1684, 0.8317, 0.6044], ["Ga", 0.9978, 0.9952, 0.6017], ["Ga", 0.1628, 0.3237, 0.6041], ["Ga", 0.3444, 0.6689, 0.6056], ["Ga", 0.3326, 0.1604, 0.602], ["Ga", 0.4957, 0.4953, 0.5946], ["Ga", 0.6693, 0.8373, 0.6057], ["Ga", 0.5023, 0.0006, 0.6041], ["Ga", 0.6708, 0.3348, 0.6051], ["Ga", 0.8338, 0.6623, 0.6029], ["Ga", 0.8356, 0.168, 0.6049], ["N", 0.1743, 0.6668, 0.5917], ["N", 0.3344, 0.996, 0.5896], ["N", 0.1665, 0.1609, 0.5895], ["N", 0.3286, 0.4952, 0.5898], ["N", 0.5051, 0.8359, 0.5906], ["N", 0.5014, 0.3306, 0.5896], ["N", 0.6648, 0.6658, 0.5913], ["N", 0.8328, 0.9986, 0.5896], ["N", 0.6687, 0.1685, 0.5907], ["N", 0.8358, 0.4977, 0.5905], ["N", 0.9994, 0.8287, 0.5894], ["N", 0.0023, 0.333, 0.5904], ["Ga", 0.1674, 0.6666, 0.5491], ["Ga", 0.3333, 0.9984, 0.5479], ["Ga", 0.1664, 0.1662, 0.5477], ["Ga", 0.3298, 0.4996, 0.5472], ["Ga", 0.5007, 0.8339, 0.5485], ["Ga", 0.5007, 0.3307, 0.5469], ["Ga", 0.6691, 0.6697, 0.5475], ["Ga", 0.8329, 0.0003, 0.5481], ["Ga", 0.6672, 0.1666, 0.5486], ["Ga", 0.834, 0.4991, 0.5484], ["Ga", 0.0007, 0.8331, 0.5478], ["Ga", 0.9997, 0.3332, 0.5486], ["N", 0.0, 0.5, 0.5345], ["N", 0.1667, 0.8333, 0.5345], ["N", 0.0, 0.0, 0.5345], ["N", 0.1667, 0.3333, 0.5345], ["N", 0.3333, 0.6667, 0.5345], ["N", 0.3333, 0.1667, 0.5345], ["N", 0.5, 0.5, 0.5345], ["N", 0.6667, 0.8333, 0.5345], ["N", 0.5, 0.0, 0.5345], ["N", 0.6667, 0.3333, 0.5345], ["N", 0.8333, 0.6667, 0.5345], ["N", 0.8333, 0.1667, 0.5345], ["Ga", 0.0, 0.5, 0.4924], ["Ga", 0.1667, 0.8333, 0.4924], ["Ga", 0.0, 0.0, 0.4924], ["Ga", 0.1667, 0.3333, 0.4924], ["Ga", 0.3333, 0.6667, 0.4924], ["Ga", 0.3333, 0.1667, 0.4924], ["Ga", 0.5, 0.5, 0.4924], ["Ga", 0.6667, 0.8333, 0.4924], ["Ga", 0.5, 0.0, 0.4924], ["Ga", 0.6667, 0.3333, 0.4924], ["Ga", 0.8333, 0.6667, 0.4924], ["Ga", 0.8333, 0.1667, 0.4924], ["N", 0.1667, 0.6667, 0.4786], ["N", 0.3333, 1.0, 0.4786], ["N", 0.1667, 0.1667, 0.4786], ["N", 0.3333, 0.5, 0.4786], ["N", 0.5, 0.8333, 0.4786], ["N", 0.5, 0.3333, 0.4786], ["N", 0.6667, 0.6667, 0.4786], ["N", 0.8333, 1.0, 0.4786], ["N", 0.6667, 0.1667, 0.4786], ["N", 0.8333, 0.5, 0.4786], ["N", 0.0, 0.8333, 0.4786], ["N", 1.0, 0.3333, 0.4786], ["Ga", 0.1667, 0.6667, 0.4364], ["Ga", 0.3333, 1.0, 0.4364], ["Ga", 0.1667, 0.1667, 0.4364], ["Ga", 0.3333, 0.5, 0.4364], ["Ga", 0.5, 0.8333, 0.4364], ["Ga", 0.5, 0.3333, 0.4364], ["Ga", 0.6667, 0.6667, 0.4364], ["Ga", 0.8333, 1.0, 0.4364], ["Ga", 0.6667, 0.1667, 0.4364], ["Ga", 0.8333, 0.5, 0.4364], ["Ga", 0.0, 0.8333, 0.4364], ["Ga", 1.0, 0.3333, 0.4364], ["N", 0.0, 0.5, 0.4227], ["N", 0.1667, 0.8333, 0.4227], ["N", 0.0, 0.0, 0.4227], ["N", 0.1667, 0.3333, 0.4227], ["N", 0.3333, 0.6667, 0.4227], ["N", 0.3333, 0.1667, 0.4227], ["N", 0.5, 0.5, 0.4227], ["N", 0.6667, 0.8333, 0.4227], ["N", 0.5, 0.0, 0.4227], ["N", 0.6667, 0.3333, 0.4227], ["N", 0.8333, 0.6667, 0.4227], ["N", 0.8333, 0.1667, 0.4227], ["Ga", 0.0, 0.5, 0.3805], ["Ga", 0.1667, 0.8333, 0.3805], ["Ga", 0.0, 0.0, 0.3805], ["Ga", 0.1667, 0.3333, 0.3805], ["Ga", 0.3333, 0.6667, 0.3805], ["Ga", 0.3333, 0.1667, 0.3805], ["Ga", 0.5, 0.5, 0.3805], ["Ga", 0.6667, 0.8333, 0.3805], ["Ga", 0.5, 0.0, 0.3805], ["Ga", 0.6667, 0.3333, 0.3805], ["Ga", 0.8333, 0.6667, 0.3805], ["Ga", 0.8333, 0.1667, 0.3805], ["N", 0.1667, 0.6667, 0.3667], ["N", 0.3333, 1.0, 0.3667], ["N", 0.1667, 0.1667, 0.3667], ["N", 0.3333, 0.5, 0.3667], ["N", 0.5, 0.8333, 0.3667], ["N", 0.5, 0.3333, 0.3667], ["N", 0.6667, 0.6667, 0.3667], ["N", 0.8333, 1.0, 0.3667], ["N", 0.6667, 0.1667, 0.3667], ["N", 0.8333, 0.5, 0.3667], ["N", 0.0, 0.8333, 0.3667], ["N", 1.0, 0.3333, 0.3667], ["H", 0.3333, 1.0, 0.3448], ["H", 0.1667, 0.1667, 0.3448], ["H", 0.3333, 0.5, 0.3448], ["H", 0.5, 0.8333, 0.3448], ["H", 0.6667, 0.6667, 0.3448], ["H", 0.6667, 0.1667, 0.3448], ["H", 0.8333, 0.5, 0.3448], ["H", 0.0, 0.8333, 0.3448], ["H", 1.0, 0.3333, 0.3448], ["Ga", 0.9978, 0.5012, 0.9954], ["Ga", 0.1619, 0.8325, 0.0026], ["Ga", 0.9963, 0.0029, 0.0019], ["Ga", 0.167, 0.3375, 0.9975], ["Ga", 0.3326, 0.6713, 0.9991], ["Ga", 0.3286, 0.1695, 0.0005], ["Ga", 0.4984, 0.5041, 0.0024], ["Ga", 0.6675, 0.8361, 0.0016], ["Ga", 0.4986, 0.0072, 0.0036], ["Ga", 0.6651, 0.3417, 0.9983], ["Ga", 0.833, 0.6684, 0.0047], ["Ga", 0.8317, 0.1668, 0.9978], ["N", 0.1633, 0.6657, 0.0126], ["N", 0.328, 0.0026, 0.0143], ["N", 0.1644, 0.1705, 0.0136], ["N", 0.3306, 0.5047, 0.0134], ["N", 0.498, 0.8376, 0.0145], ["N", 0.4964, 0.3332, 0.0137], ["N", 0.6666, 0.6706, 0.0158], ["N", 0.8316, 0.0039, 0.0147], ["N", 0.6675, 0.175, 0.0127], ["N", 0.8344, 0.5001, 0.0138], ["N", 0.9997, 0.837, 0.0156], ["N", 0.9994, 0.3361, 0.0114], ["Ga", 0.1656, 0.6649, 0.0554], ["Ga", 0.3324, 0.0006, 0.0567], ["Ga", 0.1666, 0.168, 0.0559], ["Ga", 0.3321, 0.5002, 0.0556], ["Ga", 0.4994, 0.8328, 0.0563], ["Ga", 0.5002, 0.333, 0.056], ["Ga", 0.6665, 0.6674, 0.0572], ["Ga", 0.833, 0.001, 0.0563], ["Ga", 0.6685, 0.1691, 0.0555], ["Ga", 0.8342, 0.4987, 0.0558], ["Ga", 0.0002, 0.8343, 0.0572], ["Ga", 0.0003, 0.334, 0.0543], ["N", 0.0, 0.5, 0.0697], ["N", 0.1667, 0.8333, 0.0697], ["N", 0.0, 0.0, 0.0697], ["N", 0.1667, 0.3333, 0.0697], ["N", 0.3333, 0.6667, 0.0697], ["N", 0.3333, 0.1667, 0.0697], ["N", 0.5, 0.5, 0.0697], ["N", 0.6667, 0.8333, 0.0697], ["N", 0.5, 0.0, 0.0697], ["N", 0.6667, 0.3333, 0.0697], ["N", 0.8333, 0.6667, 0.0697], ["N", 0.8333, 0.1667, 0.0697], ["Ga", 0.0, 0.5, 0.1119], ["Ga", 0.1667, 0.8333, 0.1119], ["Ga", 0.0, 0.0, 0.1119], ["Ga", 0.1667, 0.3333, 0.1119], ["Ga", 0.3333, 0.6667, 0.1119], ["Ga", 0.3333, 0.1667, 0.1119], ["Ga", 0.5, 0.5, 0.1119], ["Ga", 0.6667, 0.8333, 0.1119], ["Ga", 0.5, 0.0, 0.1119], ["Ga", 0.6667, 0.3333, 0.1119], ["Ga", 0.8333, 0.6667, 0.1119], ["Ga", 0.8333, 0.1667, 0.1119], ["N", 0.1667, 0.6667, 0.1256], ["N", 0.3333, 1.0, 0.1256], ["N", 0.1667, 0.1667, 0.1256], ["N", 0.3333, 0.5, 0.1256], ["N", 0.5, 0.8333, 0.1256], ["N", 0.5, 0.3333, 0.1256], ["N", 0.6667, 0.6667, 0.1256], ["N", 0.8333, 1.0, 0.1256], ["N", 0.6667, 0.1667, 0.1256], ["N", 0.8333, 0.5, 0.1256], ["N", 0.0, 0.8333, 0.1256], ["N", 1.0, 0.3333, 0.1256], ["Ga", 0.1667, 0.6667, 0.1678], ["Ga", 0.3333, 1.0, 0.1678], ["Ga", 0.1667, 0.1667, 0.1678], ["Ga", 0.3333, 0.5, 0.1678], ["Ga", 0.5, 0.8333, 0.1678], ["Ga", 0.5, 0.3333, 0.1678], ["Ga", 0.6667, 0.6667, 0.1678], ["Ga", 0.8333, 1.0, 0.1678], ["Ga", 0.6667, 0.1667, 0.1678], ["Ga", 0.8333, 0.5, 0.1678], ["Ga", 0.0, 0.8333, 0.1678], ["Ga", 1.0, 0.3333, 0.1678], ["N", 0.0, 0.5, 0.1816], ["N", 0.1667, 0.8333, 0.1816], ["N", 0.0, 0.0, 0.1816], ["N", 0.1667, 0.3333, 0.1816], ["N", 0.3333, 0.6667, 0.1816], ["N", 0.3333, 0.1667, 0.1816], ["N", 0.5, 0.5, 0.1816], ["N", 0.6667, 0.8333, 0.1816], ["N", 0.5, 0.0, 0.1816], ["N", 0.6667, 0.3333, 0.1816], ["N", 0.8333, 0.6667, 0.1816], ["N", 0.8333, 0.1667, 0.1816], ["Ga", 0.0, 0.5, 0.2237], ["Ga", 0.1667, 0.8333, 0.2237], ["Ga", 0.0, 0.0, 0.2237], ["Ga", 0.1667, 0.3333, 0.2237], ["Ga", 0.3333, 0.6667, 0.2237], ["Ga", 0.3333, 0.1667, 0.2237], ["Ga", 0.5, 0.5, 0.2237], ["Ga", 0.6667, 0.8333, 0.2237], ["Ga", 0.5, 0.0, 0.2237], ["Ga", 0.6667, 0.3333, 0.2237], ["Ga", 0.8333, 0.6667, 0.2237], ["Ga", 0.8333, 0.1667, 0.2237], ["N", 0.1667, 0.6667, 0.2375], ["N", 0.3333, 1.0, 0.2375], ["N", 0.1667, 0.1667, 0.2375], ["N", 0.3333, 0.5, 0.2375], ["N", 0.5, 0.8333, 0.2375], ["N", 0.5, 0.3333, 0.2375], ["N", 0.6667, 0.6667, 0.2375], ["N", 0.8333, 1.0, 0.2375], ["N", 0.6667, 0.1667, 0.2375], ["N", 0.8333, 0.5, 0.2375], ["N", 0.0, 0.8333, 0.2375], ["N", 1.0, 0.3333, 0.2375], ["H", 0.3333, 1.0, 0.2595], ["H", 0.1667, 0.1667, 0.2595], ["H", 0.3333, 0.5, 0.2595], ["H", 0.5, 0.8333, 0.2595], ["H", 0.6667, 0.6667, 0.2595], ["H", 0.6667, 0.1667, 0.2595], ["H", 0.8333, 0.5, 0.2595], ["H", 0.0, 0.8333, 0.2595], ["H", 1.0, 0.3333, 0.2595], ["O", 0.0398, 0.4921, 0.7077], ["O", 0.3135, 0.7511, 0.6984], ["La", 0.1199, 0.0014, 0.8712], ["Al", 0.9043, 0.1081, 0.7947], ["O", 0.7751, 0.9651, 0.8151], ["La", 0.8056, 0.3094, 0.9281], ["O", 0.8437, 0.6761, 0.9644], ["O", 0.953, 0.8122, 0.9128], ["Al", 0.4729, 0.9663, 0.8959], ["O", 0.974, 0.2444, 0.8208], ["O", 0.3588, 0.3435, 0.9131], ["O", 0.5301, 0.5238, 0.9641], ["Al", 0.8825, 0.4875, 0.8679], ["O", 0.9826, 0.9768, 0.9627], ["Al", 0.253, 0.2238, 0.6631], ["O", 0.5496, 0.8853, 0.9153], ["Al", 0.4771, 0.6659, 0.791], ["O", 0.3161, 0.942, 0.9126], ["La", 0.4402, 0.5854, 0.9248], ["O", 0.9934, 0.8003, 0.6914], ["La", 0.9257, 0.4234, 0.7937], ["O", 0.8397, 0.0131, 0.6947], ["O", 0.9916, 0.9076, 0.8291], ["O", 0.6909, 0.8506, 0.6461], ["O", 0.0111, 0.4995, 0.6446], ["O", 0.4687, 0.9952, 0.963], ["O", 0.4802, 0.1267, 0.6927], ["Al", 0.3572, 0.1574, 0.7528], ["O", 0.4001, 0.3763, 0.6761], ["O", 0.6759, 0.6231, 0.9162], ["O", 0.968, 0.6707, 0.8715], ["O", 0.5295, 0.4262, 0.8372], ["La", 0.1974, 0.5104, 0.67], ["O", 0.0894, 0.6544, 0.7843], ["La", 0.5637, 0.2854, 0.8046], ["Al", 0.5636, 0.5921, 0.8474], ["Al", 0.983, 0.83, 0.9499], ["O", 0.5649, 0.0751, 0.8197], ["O", 0.7418, 0.4648, 0.8906], ["O", 0.371, 0.7419, 0.7828], ["Al", 0.8501, 0.0111, 0.6574], ["O", 0.2288, 0.5958, 0.8342], ["La", 0.1193, 0.6635, 0.9164], ["O", 0.1984, 0.3752, 0.7123], ["O", 0.8864, 0.1913, 0.8984], ["O", 0.1429, 0.8398, 0.6431], ["Al", 0.5063, 0.1744, 0.6565], ["Al", 0.8151, 0.6643, 0.8898], ["O", 0.2011, 0.339, 0.9589], ["Al", 0.8267, 0.8753, 0.8403], ["La", 0.9435, 0.2588, 0.7261], ["La", 0.2478, 0.5866, 0.7415], ["O", 0.4194, 0.3201, 0.7366], ["O", 0.7604, 0.2947, 0.7134], ["Al", 0.5107, 0.8658, 0.9518], ["Al", 0.3652, 0.6716, 0.8604], ["O", 0.8595, 0.9755, 0.8713], ["O", 0.3213, 0.1705, 0.7896], ["Al", 0.6838, 0.5445, 0.9489], ["La", 0.217, 0.3048, 0.8026], ["O", 0.8188, 0.1521, 0.9586], ["Al", 0.5945, 0.1603, 0.7222], ["La", 0.768, 0.1299, 0.8539], ["O", 0.8071, 0.3699, 0.8393], ["La", 0.5379, 0.8827, 0.6818], ["La", 0.8408, 0.9936, 0.9236], ["Al", 0.3702, 0.4047, 0.7124], ["O", 0.2176, 0.9945, 0.7408], ["O", 0.4718, 0.5943, 0.7103], ["O", 0.7088, 0.5613, 0.7019], ["La", 0.6734, 0.5942, 0.7501], ["O", 0.3485, 0.1618, 0.6418], ["O", 0.7398, 0.703, 0.857], ["O", 0.6489, 0.3334, 0.6448], ["O", 0.103, 0.1286, 0.9125], ["La", 0.2419, 0.9211, 0.6928], ["O", 0.5147, 0.1481, 0.756], ["Al", 0.4052, 0.9791, 0.8383], ["O", 0.8996, 0.7823, 0.7548], ["O", 0.9985, 0.5071, 0.9555], ["O", 0.9744, 0.97, 0.6419], ["O", 0.3109, 0.1414, 0.9588], ["O", 0.1744, 0.3033, 0.6429], ["O", 0.3957, 0.6645, 0.6433], ["O", 0.2696, 0.616, 0.8951], ["O", 0.9849, 0.4518, 0.8915], ["O", 0.1681, 0.096, 0.6888], ["O", 0.1974, 0.2308, 0.8531], ["O", 0.4977, 0.0171, 0.6437], ["La", 0.1288, 0.3359, 0.8844], ["O", 0.8327, 0.6671, 0.6428], ["Al", 0.9831, 0.8214, 0.6547], ["La", 0.5962, 0.5938, 0.6675], ["O", 0.8426, 0.151, 0.6433], ["O", 0.5978, 0.0011, 0.7242], ["O", 0.6187, 0.7658, 0.7684], ["O", 0.3864, 0.4976, 0.7781], ["O", 0.2643, 0.8731, 0.8169], ["La", 0.0877, 0.8877, 0.7869], ["Al", 0.2337, 0.2268, 0.9382], ["Al", 0.3165, 0.9901, 0.9483], ["O", 0.4431, 0.5699, 0.8739], ["O", 0.7333, 0.4506, 0.7784], ["O", 0.0296, 0.0946, 0.7741], ["O", 0.3539, 0.7058, 0.9591], ["O", 0.0843, 0.397, 0.7655], ["O", 0.6499, 0.8444, 0.9626], ["Al", 0.2327, 0.7077, 0.8071], ["O", 0.8127, 0.1639, 0.7714], ["O", 0.1501, 0.8474, 0.9606], ["La", 0.9843, 0.9655, 0.7238], ["O", 0.4281, 0.8649, 0.8629], ["La", 0.5906, 0.9669, 0.774], ["La", 0.4971, 0.3019, 0.8816], ["La", 0.858, 0.4922, 0.6826], ["O", 0.5147, 0.6952, 0.8274], ["O", 0.5986, 0.144, 0.8912], ["O", 0.364, 0.0901, 0.8571], ["O", 0.6738, 0.3834, 0.9586]]}, "structure_after_r2scan": {"lattice_angstrom": [[9.567, 5.524, 0.0], [-9.567, 5.524, 0.0], [0.0, 0.0, 46.435]], "sites_fractional": [["Ga", 0.0029, 0.4978, 0.606], ["Ga", 0.1687, 0.8312, 0.6041], ["Ga", 0.9958, 0.9924, 0.6023], ["Ga", 0.1615, 0.3216, 0.6045], ["Ga", 0.3422, 0.6665, 0.606], ["Ga", 0.331, 0.1587, 0.6022], ["Ga", 0.4945, 0.4941, 0.5946], ["Ga", 0.6669, 0.8337, 0.6056], ["Ga", 0.5014, 0.9992, 0.6061], ["Ga", 0.6698, 0.3338, 0.6054], ["Ga", 0.834, 0.6609, 0.603], ["Ga", 0.8348, 0.1651, 0.6057], ["N", 0.1726, 0.6648, 0.5917], ["N", 0.3354, 0.9956, 0.5898], ["N", 0.1646, 0.1583, 0.5897], ["N", 0.3271, 0.4933, 0.5896], ["N", 0.5032, 0.8348, 0.5911], ["N", 0.5001, 0.3291, 0.5895], ["N", 0.6646, 0.6638, 0.5909], ["N", 0.8314, 0.9961, 0.5897], ["N", 0.6678, 0.1667, 0.5914], ["N", 0.8348, 0.4959, 0.5905], ["N", 0.999, 0.8275, 0.5892], ["N", 0.0008, 0.3307, 0.5907], ["Ga", 0.1672, 0.6662, 0.5494], ["Ga", 0.3338, 0.9984, 0.5483], ["Ga", 0.1661, 0.1657, 0.548], ["Ga", 0.3294, 0.4995, 0.5474], ["Ga", 0.5004, 0.8343, 0.5491], ["Ga", 0.5006, 0.3305, 0.5472], ["Ga", 0.6691, 0.6695, 0.5477], ["Ga", 0.833, 0.0003, 0.5484], ["Ga", 0.667, 0.1661, 0.5493], ["Ga", 0.834, 0.4988, 0.5486], ["Ga", 0.0007, 0.8331, 0.5479], ["Ga", 0.9994, 0.3329, 0.549], ["N", 0.0, 0.5, 0.5345], ["N", 0.1667, 0.8333, 0.5345], ["N", 0.0, 0.0, 0.5345], ["N", 0.1667, 0.3333, 0.5345], ["N", 0.3333, 0.6667, 0.5345], ["N", 0.3333, 0.1667, 0.5345], ["N", 0.5, 0.5, 0.5345], ["N", 0.6667, 0.8333, 0.5345], ["N", 0.5, 0.0, 0.5345], ["N", 0.6667, 0.3333, 0.5345], ["N", 0.8333, 0.6667, 0.5345], ["N", 0.8333, 0.1667, 0.5345], ["Ga", 0.0, 0.5, 0.4924], ["Ga", 0.1667, 0.8333, 0.4924], ["Ga", 0.0, 0.0, 0.4924], ["Ga", 0.1667, 0.3333, 0.4924], ["Ga", 0.3333, 0.6667, 0.4924], ["Ga", 0.3333, 0.1667, 0.4924], ["Ga", 0.5, 0.5, 0.4924], ["Ga", 0.6667, 0.8333, 0.4924], ["Ga", 0.5, 0.0, 0.4924], ["Ga", 0.6667, 0.3333, 0.4924], ["Ga", 0.8333, 0.6667, 0.4924], ["Ga", 0.8333, 0.1667, 0.4924], ["N", 0.1667, 0.6667, 0.4786], ["N", 0.3333, 1.0, 0.4786], ["N", 0.1667, 0.1667, 0.4786], ["N", 0.3333, 0.5, 0.4786], ["N", 0.5, 0.8333, 0.4786], ["N", 0.5, 0.3333, 0.4786], ["N", 0.6667, 0.6667, 0.4786], ["N", 0.8333, 1.0, 0.4786], ["N", 0.6667, 0.1667, 0.4786], ["N", 0.8333, 0.5, 0.4786], ["N", 0.0, 0.8333, 0.4786], ["N", 1.0, 0.3333, 0.4786], ["Ga", 0.1667, 0.6667, 0.4364], ["Ga", 0.3333, 1.0, 0.4364], ["Ga", 0.1667, 0.1667, 0.4364], ["Ga", 0.3333, 0.5, 0.4364], ["Ga", 0.5, 0.8333, 0.4364], ["Ga", 0.5, 0.3333, 0.4364], ["Ga", 0.6667, 0.6667, 0.4364], ["Ga", 0.8333, 1.0, 0.4364], ["Ga", 0.6667, 0.1667, 0.4364], ["Ga", 0.8333, 0.5, 0.4364], ["Ga", 0.0, 0.8333, 0.4364], ["Ga", 1.0, 0.3333, 0.4364], ["N", 0.0, 0.5, 0.4227], ["N", 0.1667, 0.8333, 0.4227], ["N", 0.0, 0.0, 0.4227], ["N", 0.1667, 0.3333, 0.4227], ["N", 0.3333, 0.6667, 0.4227], ["N", 0.3333, 0.1667, 0.4227], ["N", 0.5, 0.5, 0.4227], ["N", 0.6667, 0.8333, 0.4227], ["N", 0.5, 0.0, 0.4227], ["N", 0.6667, 0.3333, 0.4227], ["N", 0.8333, 0.6667, 0.4227], ["N", 0.8333, 0.1667, 0.4227], ["Ga", 0.0, 0.5, 0.3805], ["Ga", 0.1667, 0.8333, 0.3805], ["Ga", 0.0, 0.0, 0.3805], ["Ga", 0.1667, 0.3333, 0.3805], ["Ga", 0.3333, 0.6667, 0.3805], ["Ga", 0.3333, 0.1667, 0.3805], ["Ga", 0.5, 0.5, 0.3805], ["Ga", 0.6667, 0.8333, 0.3805], ["Ga", 0.5, 0.0, 0.3805], ["Ga", 0.6667, 0.3333, 0.3805], ["Ga", 0.8333, 0.6667, 0.3805], ["Ga", 0.8333, 0.1667, 0.3805], ["N", 0.1667, 0.6667, 0.3667], ["N", 0.3333, 1.0, 0.3667], ["N", 0.1667, 0.1667, 0.3667], ["N", 0.3333, 0.5, 0.3667], ["N", 0.5, 0.8333, 0.3667], ["N", 0.5, 0.3333, 0.3667], ["N", 0.6667, 0.6667, 0.3667], ["N", 0.8333, 1.0, 0.3667], ["N", 0.6667, 0.1667, 0.3667], ["N", 0.8333, 0.5, 0.3667], ["N", 0.0, 0.8333, 0.3667], ["N", 1.0, 0.3333, 0.3667], ["H", 0.3333, 1.0, 0.3448], ["H", 0.1667, 0.1667, 0.3448], ["H", 0.3333, 0.5, 0.3448], ["H", 0.5, 0.8333, 0.3448], ["H", 0.6667, 0.6667, 0.3448], ["H", 0.6667, 0.1667, 0.3448], ["H", 0.8333, 0.5, 0.3448], ["H", 0.0, 0.8333, 0.3448], ["H", 1.0, 0.3333, 0.3448], ["Ga", 0.9998, 0.5021, 0.9958], ["Ga", 0.1633, 0.8332, 0.0023], ["Ga", 0.9975, 0.0034, 0.0017], ["Ga", 0.1681, 0.3373, 0.9974], ["Ga", 0.3344, 0.6725, 0.9991], ["Ga", 0.33, 0.1703, 0.0003], ["Ga", 0.5007, 0.5044, 0.0021], ["Ga", 0.6693, 0.8362, 0.0015], ["Ga", 0.5, 0.0077, 0.0038], ["Ga", 0.6671, 0.3415, 0.998], ["Ga", 0.8343, 0.6685, 0.0043], ["Ga", 0.8333, 0.167, 0.9977], ["N", 0.1654, 0.6673, 0.0128], ["N", 0.3292, 0.0032, 0.0144], ["N", 0.1659, 0.1705, 0.0137], ["N", 0.3328, 0.5053, 0.0132], ["N", 0.5001, 0.8385, 0.0146], ["N", 0.498, 0.3332, 0.0137], ["N", 0.6684, 0.6708, 0.0158], ["N", 0.833, 0.0043, 0.0147], ["N", 0.669, 0.1753, 0.0129], ["N", 0.8354, 0.5005, 0.0139], ["N", 0.0011, 0.8371, 0.0155], ["N", 0.001, 0.3364, 0.0117], ["Ga", 0.1659, 0.6653, 0.0553], ["Ga", 0.3324, 0.0007, 0.0565], ["Ga", 0.1667, 0.168, 0.0557], ["Ga", 0.3323, 0.5004, 0.0554], ["Ga", 0.4997, 0.833, 0.0562], ["Ga", 0.5003, 0.3329, 0.0557], ["Ga", 0.6667, 0.6675, 0.057], ["Ga", 0.8331, 0.0011, 0.0561], ["Ga", 0.6688, 0.1693, 0.0554], ["Ga", 0.8342, 0.4988, 0.0556], ["Ga", 0.0003, 0.8343, 0.0569], ["Ga", 0.0004, 0.334, 0.0542], ["N", 0.0, 0.5, 0.0697], ["N", 0.1667, 0.8333, 0.0697], ["N", 0.0, 0.0, 0.0697], ["N", 0.1667, 0.3333, 0.0697], ["N", 0.3333, 0.6667, 0.0697], ["N", 0.3333, 0.1667, 0.0697], ["N", 0.5, 0.5, 0.0697], ["N", 0.6667, 0.8333, 0.0697], ["N", 0.5, 0.0, 0.0697], ["N", 0.6667, 0.3333, 0.0697], ["N", 0.8333, 0.6667, 0.0697], ["N", 0.8333, 0.1667, 0.0697], ["Ga", 0.0, 0.5, 0.1119], ["Ga", 0.1667, 0.8333, 0.1119], ["Ga", 0.0, 0.0, 0.1119], ["Ga", 0.1667, 0.3333, 0.1119], ["Ga", 0.3333, 0.6667, 0.1119], ["Ga", 0.3333, 0.1667, 0.1119], ["Ga", 0.5, 0.5, 0.1119], ["Ga", 0.6667, 0.8333, 0.1119], ["Ga", 0.5, 0.0, 0.1119], ["Ga", 0.6667, 0.3333, 0.1119], ["Ga", 0.8333, 0.6667, 0.1119], ["Ga", 0.8333, 0.1667, 0.1119], ["N", 0.1667, 0.6667, 0.1256], ["N", 0.3333, 1.0, 0.1256], ["N", 0.1667, 0.1667, 0.1256], ["N", 0.3333, 0.5, 0.1256], ["N", 0.5, 0.8333, 0.1256], ["N", 0.5, 0.3333, 0.1256], ["N", 0.6667, 0.6667, 0.1256], ["N", 0.8333, 1.0, 0.1256], ["N", 0.6667, 0.1667, 0.1256], ["N", 0.8333, 0.5, 0.1256], ["N", 0.0, 0.8333, 0.1256], ["N", 1.0, 0.3333, 0.1256], ["Ga", 0.1667, 0.6667, 0.1678], ["Ga", 0.3333, 1.0, 0.1678], ["Ga", 0.1667, 0.1667, 0.1678], ["Ga", 0.3333, 0.5, 0.1678], ["Ga", 0.5, 0.8333, 0.1678], ["Ga", 0.5, 0.3333, 0.1678], ["Ga", 0.6667, 0.6667, 0.1678], ["Ga", 0.8333, 1.0, 0.1678], ["Ga", 0.6667, 0.1667, 0.1678], ["Ga", 0.8333, 0.5, 0.1678], ["Ga", 0.0, 0.8333, 0.1678], ["Ga", 1.0, 0.3333, 0.1678], ["N", 0.0, 0.5, 0.1816], ["N", 0.1667, 0.8333, 0.1816], ["N", 0.0, 0.0, 0.1816], ["N", 0.1667, 0.3333, 0.1816], ["N", 0.3333, 0.6667, 0.1816], ["N", 0.3333, 0.1667, 0.1816], ["N", 0.5, 0.5, 0.1816], ["N", 0.6667, 0.8333, 0.1816], ["N", 0.5, 0.0, 0.1816], ["N", 0.6667, 0.3333, 0.1816], ["N", 0.8333, 0.6667, 0.1816], ["N", 0.8333, 0.1667, 0.1816], ["Ga", 0.0, 0.5, 0.2237], ["Ga", 0.1667, 0.8333, 0.2237], ["Ga", 0.0, 0.0, 0.2237], ["Ga", 0.1667, 0.3333, 0.2237], ["Ga", 0.3333, 0.6667, 0.2237], ["Ga", 0.3333, 0.1667, 0.2237], ["Ga", 0.5, 0.5, 0.2237], ["Ga", 0.6667, 0.8333, 0.2237], ["Ga", 0.5, 0.0, 0.2237], ["Ga", 0.6667, 0.3333, 0.2237], ["Ga", 0.8333, 0.6667, 0.2237], ["Ga", 0.8333, 0.1667, 0.2237], ["N", 0.1667, 0.6667, 0.2375], ["N", 0.3333, 1.0, 0.2375], ["N", 0.1667, 0.1667, 0.2375], ["N", 0.3333, 0.5, 0.2375], ["N", 0.5, 0.8333, 0.2375], ["N", 0.5, 0.3333, 0.2375], ["N", 0.6667, 0.6667, 0.2375], ["N", 0.8333, 1.0, 0.2375], ["N", 0.6667, 0.1667, 0.2375], ["N", 0.8333, 0.5, 0.2375], ["N", 0.0, 0.8333, 0.2375], ["N", 1.0, 0.3333, 0.2375], ["H", 0.3333, 1.0, 0.2595], ["H", 0.1667, 0.1667, 0.2595], ["H", 0.3333, 0.5, 0.2595], ["H", 0.5, 0.8333, 0.2595], ["H", 0.6667, 0.6667, 0.2595], ["H", 0.6667, 0.1667, 0.2595], ["H", 0.8333, 0.5, 0.2595], ["H", 0.0, 0.8333, 0.2595], ["H", 1.0, 0.3333, 0.2595], ["O", 0.033, 0.4885, 0.7096], ["O", 0.2999, 0.7377, 0.6995], ["La", 0.1244, 0.0063, 0.8691], ["Al", 0.8861, 0.093, 0.7921], ["O", 0.7647, 0.9561, 0.8144], ["La", 0.8205, 0.3154, 0.9276], ["O", 0.8474, 0.6764, 0.9642], ["O", 0.9545, 0.8153, 0.9128], ["Al", 0.481, 0.9705, 0.8963], ["O", 0.9587, 0.2326, 0.8174], ["O", 0.3622, 0.3472, 0.9132], ["O", 0.5376, 0.5225, 0.9642], ["Al", 0.8999, 0.4953, 0.8685], ["O", 0.9841, 0.9772, 0.9628], ["Al", 0.2465, 0.2175, 0.6635], ["O", 0.5574, 0.89, 0.9157], ["Al", 0.4695, 0.6647, 0.7925], ["O", 0.3238, 0.947, 0.9127], ["La", 0.4492, 0.5912, 0.9254], ["O", 0.9975, 0.7866, 0.6913], ["La", 0.9015, 0.4102, 0.7926], ["O", 0.8208, 0.9871, 0.6949], ["O", 0.9877, 0.9107, 0.8279], ["O", 0.6843, 0.8393, 0.6456], ["O", 0.0069, 0.4956, 0.6449], ["O", 0.4702, 0.9955, 0.9635], ["O", 0.4717, 0.147, 0.6936], ["Al", 0.3469, 0.1528, 0.7516], ["O", 0.3912, 0.3689, 0.6771], ["O", 0.6796, 0.6196, 0.9157], ["O", 0.9789, 0.6779, 0.8716], ["O", 0.5374, 0.4242, 0.8411], ["La", 0.193, 0.5074, 0.6711], ["O", 0.0813, 0.641, 0.787], ["La", 0.535, 0.2758, 0.8054], ["Al", 0.5664, 0.5902, 0.8488], ["Al", 0.9851, 0.8317, 0.9496], ["O", 0.5573, 0.076, 0.8183], ["O", 0.7612, 0.47, 0.8925], ["O", 0.3608, 0.7395, 0.7861], ["Al", 0.84, 0.9975, 0.6577], ["O", 0.2307, 0.5948, 0.8377], ["La", 0.1295, 0.671, 0.917], ["O", 0.1949, 0.3785, 0.7129], ["O", 0.8968, 0.1975, 0.8972], ["O", 0.1448, 0.8405, 0.6426], ["Al", 0.5046, 0.1761, 0.6572], ["Al", 0.8233, 0.6674, 0.8896], ["O", 0.2003, 0.3353, 0.9591], ["Al", 0.8217, 0.8724, 0.8398], ["La", 0.9387, 0.2492, 0.7259], ["La", 0.2279, 0.5854, 0.7441], ["O", 0.4057, 0.3209, 0.7381], ["O", 0.7557, 0.2875, 0.7133], ["Al", 0.5156, 0.869, 0.9519], ["Al", 0.3761, 0.6788, 0.8614], ["O", 0.851, 0.9709, 0.8709], ["O", 0.2991, 0.1538, 0.7883], ["Al", 0.6896, 0.5425, 0.9482], ["La", 0.1949, 0.2938, 0.7998], ["O", 0.8205, 0.1521, 0.9588], ["Al", 0.5858, 0.16, 0.7213], ["La", 0.7711, 0.1301, 0.8531], ["O", 0.8241, 0.3746, 0.8407], ["La", 0.5317, 0.8433, 0.6862], ["La", 0.8471, 0.998, 0.9225], ["Al", 0.3657, 0.4082, 0.7127], ["O", 0.2123, 0.9859, 0.7397], ["O", 0.4723, 0.5982, 0.7077], ["O", 0.7041, 0.5596, 0.7021], ["La", 0.6621, 0.5897, 0.7509], ["O", 0.346, 0.1613, 0.6418], ["O", 0.7444, 0.7014, 0.8571], ["O", 0.644, 0.3372, 0.6449], ["O", 0.1094, 0.1283, 0.9116], ["La", 0.25, 0.9228, 0.6918], ["O", 0.5061, 0.1488, 0.7552], ["Al", 0.4039, 0.9789, 0.8387], ["O", 0.8927, 0.7684, 0.7557], ["O", 0.0039, 0.5106, 0.9563], ["O", 0.9672, 0.9603, 0.6421], ["O", 0.3135, 0.1431, 0.9588], ["O", 0.1711, 0.2993, 0.6431], ["O", 0.3894, 0.6559, 0.6434], ["O", 0.2875, 0.6348, 0.8968], ["O", 0.0032, 0.4619, 0.8924], ["O", 0.1556, 0.0856, 0.6879], ["O", 0.1861, 0.2294, 0.8505], ["O", 0.4957, 0.0171, 0.6457], ["La", 0.1429, 0.346, 0.8836], ["O", 0.834, 0.6628, 0.6427], ["Al", 0.9843, 0.8162, 0.6551], ["La", 0.5933, 0.574, 0.6657], ["O", 0.8415, 0.1427, 0.6438], ["O", 0.5702, 0.9922, 0.7223], ["O", 0.6015, 0.7613, 0.7674], ["O", 0.3784, 0.495, 0.7804], ["O", 0.2512, 0.8655, 0.8208], ["La", 0.0824, 0.8791, 0.787], ["Al", 0.2367, 0.2282, 0.9377], ["Al", 0.3203, 0.9927, 0.9483], ["O", 0.4465, 0.5714, 0.875], ["O", 0.7105, 0.4441, 0.78], ["O", 0.01, 0.0832, 0.77], ["O", 0.358, 0.7091, 0.9595], ["O", 0.0703, 0.3865, 0.7654], ["O", 0.6519, 0.8429, 0.9627], ["Al", 0.2223, 0.7001, 0.8108], ["O", 0.7962, 0.1508, 0.7689], ["O", 0.1531, 0.8506, 0.9606], ["La", 0.9763, 0.9482, 0.7233], ["O", 0.4405, 0.8735, 0.8629], ["La", 0.5716, 0.9627, 0.773], ["La", 0.5125, 0.3057, 0.8844], ["La", 0.8592, 0.4932, 0.6843], ["O", 0.5165, 0.6931, 0.8286], ["O", 0.6073, 0.1481, 0.8923], ["O", 0.373, 0.0992, 0.857], ["O", 0.679, 0.3814, 0.9584]]}, "definitions": "The barrier for holes is the channel's valence edge less the insulator's, and that for electrons is the insulator's conduction edge less the channel's. By our own rule, the glass's valence edge passes over one filled level for every 20 anions, which in oxides usually puts it 0.2 to 0.7 eV under the highest, and with nitrogen can put it further. Its conduction edge passes over up to as many empty levels that are spread over fewer than ten atoms.", "run_times": ["r²SCAN and HSE06 on the channel's crystal (4 atoms): 11 s on 16 vCPUs (Intel Xeon).", "melt, quench and vibrations of the glass with PET-MAD, 6 runs (105 atoms): 854 to 948 s each on 4 vCPUs (Intel Xeon).", "r²SCAN relaxation of the glass in the DFT code, 6 runs (105 atoms): 147 to 746 s each on 16 vCPUs (AMD EPYC, Intel Xeon).", "levels of the glass in the DFT code, once with HSE06 and twice with dielectric-dependent PBE0, 6 runs (105 atoms): 318 to 396 s each on 16 vCPUs (AMD EPYC, Intel Xeon).", "melt and quench of the insulator on the channel with PET-MAD, 10 runs (287 atoms): 740 to 1,982 s each on 16 vCPUs (AMD EPYC, Intel Xeon).", "r²SCAN relaxation of the stack in the DFT code, 10 runs (377 atoms): 359 to 1,280 s each on 16 vCPUs (AMD EPYC, Intel Xeon)."]}